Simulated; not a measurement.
{"formula": "BaRhInGe", "space_group": "P4/nmm", "property": "Bader charges", "method": {"name": "r²SCAN, with Bader's analysis of the density", "program": "our DFT code", "known_error": "In our tests on over 100 crystals, our DFT code's and VASP's mean charges of an element differed by 0.01 e in the median, and by about 0.3 e at most, in perchlorates, where our DFT code's match a calculation with all the electrons."}, "notes": ["A Bader charge is not an oxidation state: in a salt it's usually smaller, and in an alloy it also counts how the atoms share the space.", "Our own script averages the atoms' charges, and gives any maximum of the density on a bond between two like atoms of a non-metal or metalloid to those atoms.", "Electrons between the atoms, as in an electride, count as an atom's unless the density has a maximum there."], "structure": {"origin_choice": 2, "cell": {"a": 4.203, "c": 12.403}, "sites": [["Ba", "2c", 0.25, 0.25, 0.2364], ["Rh", "2a", 0.75, 0.25, 0], ["In", "2b", 0.75, 0.25, 0.5], ["Ge", "2c", 0.25, 0.25, 0.8986]], "relaxed_in": "r²SCAN", "starting_structure": "a calculated one from the Alexandria database"}, "values": {"mean_charges_e": {"Ba": 1.24, "Rh": -0.58, "In": -0.4, "Ge": -0.26}, "mean_basin_volumes_Å3": {"Ba": 30.1, "Rh": 19.7, "In": 36.1, "Ge": 23.6}}, "ground_state": {"method": "r²SCAN", "program": "our DFT code", "energy_above_hull_meV_per_atom": 108, "magnetic_order": "none"}, "run_times": {"this_property": ["Our DFT code, r²SCAN single point with Bader charges (8 atoms, 392 k-points): 54 s on 4 vCPUs (Intel Xeon)."]}}